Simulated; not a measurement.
{"formula": "AcOCl", "space_group": "P4/nmm", "property": "electronic permittivity and Born charges", "method": {"name": "HSE06 perturbation theory, with the ions held, on the structure from r²SCAN", "program": "dft", "known_error": "In our tests of HSE06 on 19 crystals without moments, the electronic permittivity was typically 2% from the measured one, and at worst 35% too low."}, "notes": ["The indices and the reflectance, at normal incidence, hold well below the gap and above the vibrations, and the polarisability is by Clausius and Mossotti's relation. A single permittivity is a mean over directions, and the single index and the reflectance follow from the mean electronic permittivity. The principal indices are listed lowest first, and the birefringence is their spread.", "Tensors have x along a and y in the plane of a and b, and a Born tensor is that of the atom at its site's listed position, with a row for each direction of the field.", "The structure's stability wasn't tested in HSE06.", "The values leave out spin–orbit coupling.", "The remaining notes are on the crystal's structure and ground state.", "The gap in r²SCAN is typically 20 to 30% too narrow, by our tests."], "caution": "Some of these results are doubtful; see the notes after them.", "structure": {"origin_choice": 2, "cell": {"a": 4.258, "c": 7.138}, "sites": [["Ac", "2c", 0.25, 0.25, 0.1775], ["O", "2a", 0.75, 0.25, 0], ["Cl", "2c", 0.25, 0.25, 0.632]], "relaxed_in": "r²SCAN", "starting_structure": "a measured one from the Crystallography Open Database"}, "values": {"electronic_permittivity": 3.67, "refractive_index": 1.92, "principal_refractive_indices": [1.895, 1.927, 1.927], "birefringence": 0.032, "reflectance_below_the_gap": 0.099, "electronic_polarisability_Å3_per_formula_unit": 7.28, "electronic_permittivity_tensor": [[3.71, 0, 0], [0, 3.71, 0], [0, 0, 3.59]], "born_charges_e": [{"site": "Ac", "mean": 4.02, "tensor": [[4.2, 0, 0], [0, 4.2, 0], [0, 0, 3.64]]}, {"site": "O", "mean": -2.61, "tensor": [[-2.84, 0, 0], [0, -2.84, 0], [0, 0, -2.17]]}, {"site": "Cl", "mean": -1.4, "tensor": [[-1.37, 0, 0], [0, -1.37, 0], [0, 0, -1.48]]}]}, "ground_state": {"method": "r²SCAN", "program": "dft", "energy_above_hull_meV_per_atom": 0, "magnetic_order": "none"}, "notes_on_the_results": {"notes": ["Those differ slightly, which adds to the error of any difference between the runs, and can by itself fail a check.", "The field's first k-mesh was too coarse, so HSE06's response is from a finer one."]}, "run_times": {"this_property": ["HSE06 single point (6 atoms, 16 k-points): 6 s on 16 vCPUs (AMD EPYC).", "HSE06 DFPT permittivity and Born charges with their ground state (6 atoms, 16 k-points): 93 s on 16 vCPUs (AMD EPYC).", "HSE06 DFPT permittivity and Born charges with their ground state (6 atoms, 72 k-points, further k-points of its own for the field's response): 52 s on 16 vCPUs (AMD EPYC).", "Together these used 40 vCPU-minutes."]}}